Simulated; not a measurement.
{"formula": "GeSb2Te4", "space_group": "R-3m", "property": "barrier to an ion's migration", "of": {"ion": "Ge", "charge": 2, "mechanism": "vacancy", "path": "the easiest"}, "method": {"name": "r²SCAN+rVV10 in a supercell, on paths from nudged elastic bands in the learned potential PET-OMat", "program": "The DFT code, with UPET 0.3.1 and ASE 3.30 for the paths", "known_error": "For doubly charged ions in crystals without moments we have compared only four barriers with measurements, which plain r²SCAN missed by 0.1 to 0.3 eV, three of them too low."}, "notes": ["The barrier is the least energy, above the lowest form of one isolated vacancy, at which the hops that were found join into an endless path. The energy to make the vacancy, its binding to other defects, and zero-point motion are left out.", "The potential's own values and the size corrections come from structures that the learned potential PET-OMat relaxed and DFT didn't. The potential was trained on PBE, and has no notion of charge.", "Each energy has its own size correction, for the strain between the defect and its periodic copies, which the potential finds in a cell of 224 atoms. The nearest copies lie hardly farther off in the larger cell, so it shows only part of the strain.", "Within one search, any second potential only recalculates the energies, with no atom moved, and its figures aren't given here.", "The search follows a limited number of forms and hops, and can miss a lower path.", "Fixed settings of the search for hops, unless a run says otherwise: BFGS relaxes the defect's forms to 0.015 eV/Å or for 150 steps, whichever comes first. A band starts with 5 to 9 images between its ends, and has springs of 1 eV/Å² and the improved tangent. FIRE moves it to 0.3 eV/Å or for 25 steps, and then, with its top image climbing and looser limits for the others, to 0.04 eV/Å or for 80 steps. A band that passes a resting place is split there. A top image that hasn't settled is then moved on its own, by BFGS. A hop is given up if its ends relax to other places, if over 0.12 eV/Å is left on its top image, or if an atom jumps over 2.2 Å between images. In a larger cell BFGS relaxes each form and saddle to 0.01 eV/Å or for 110 steps, with a saddle kept from moving along its band. Any band still running 120 minutes into the search is stopped, and so is any relaxation at 180 minutes.", "The values leave out spin–orbit coupling.", "The remaining notes are on the crystal's structure and ground state.", "Without spin–orbit coupling, a narrow gap in r²SCAN+rVV10 of a compound of Sb, Te, Hg or Tl can be too wide as well as too narrow.", "With spin–orbit coupling a gap in r²SCAN+rVV10 is usually too narrow, so it needn't be nearer the real one than the gap without."], "structure": {"cell": {"a": 4.26, "c": 41.376}, "sites": [["Ge", "3a", 0, 0, 0], ["Sb", "6c", 0, 0, 0.4224], ["Te", "6c", 0, 0, 0.1302], ["Te", "6c", 0, 0, 0.2928]], "relaxed_in": "r²SCAN+rVV10", "starting_structure": "a calculated one from the Alexandria database"}, "values": {"barrier_eV": 1.61, "path_crosses_the_crystal": "in the ab plane", "hops_calculated_in_DFT": [{"between": "two Ge sites", "length_Å": 4.26, "direction": "along a", "saddle_above_the_lowest_form_eV": 1.61}], "neighbours_of_the_moving_ion": {"at_the_limiting_saddle": "4 Te at 2.71 to 3.07 Å and 1 Sb at 3.34 Å", "nearest_other_atom_there": "Ge at 3.31 Å", "nearest_Te_there_had_they_not_moved": "2.28 to 3.38 Å", "nearest_Te_when_it_is_on_its_lattice_site": "6 at 2.98 Å"}, "size_correction_in_the_barrier_eV": 0.02, "by_the_learned_potential_alone": {"barrier_eV": null, "energies_along_the_limiting_hop_without_size_correction_eV": [0.0, 0.07, 0.14, 0.15, 0.74, 1.2, 0.83, 0.15, 0.15, 0.05, 0.0], "limiting_hop_bows_by_Å": 1.3}}, "ground_state": {"method": "r²SCAN+rVV10", "program": "dft", "energy_above_hull_meV_per_atom": 8, "magnetic_order": "none"}, "notes_on_the_results": {"notes": ["The supercell has 112 atoms and repeats every 16.9 Å, with the crystal's lattice held. The vacancy is made by removing Ge²⁺, against a uniform background charge, so no polaron goes with it. PET-MAD was tried first, but didn't reach the saddle of a hop that might decide the barrier.", "On the potential's vacancy and saddle, r²SCAN+rVV10 found forces of 0.12 eV/Å (rms). Relaxing them in r²SCAN+rVV10 moved atoms by up to 0.15 Å. That took 2 steps for the vacancy and 2 steps for the saddle.", "From the top of the potential's first band for the limiting hop, the steps in DFT didn't reach a saddle. They ended close to that top, in a resting place 0.23 eV below the saddle. So the potential ran a new band from there to each end of the hop, and DFT corrected a hump on each, and kept the higher. The first band's top lies in a dip in the potential too, from which the new bands rise by up to 0.16 eV. So the potential's own barrier isn't given, and its energies along the hop miss those humps. The forces, moves and steps that are given for the saddle are counted from the new band's hump. The hop's bow and any size correction are those of the first band.", "No barrier is given for all three directions, since Ge's sites don't join up in all three directions by hops of up to 6.3 Å, the longest that the search follows.", "Fixed settings of DFT's correction of a hop: it takes up to 10 quasi-Newton steps, which start from the potential's force constants and move no atom over 0.2 Å. They end once the next is predicted to change the energy by under 0.02 eV, or 0.06 after the last that is allowed, and that change is added. A saddle whose first forces reach 0.15 eV/Å (rms), or whose estimated curvature isn't negative along the mode that the steps follow, is also tested by a step off it, if any step is left. If that mode neither curves downwards nor overlaps the band's direction by 0.3 or more, the point counts as a resting place. The potential then runs a new band, which starts with 7 images between its ends, from there to each end of the hop that lies over 0.5 Å away. On each, DFT corrects the highest hump at which the moving atom lies over 0.5 Å from the resting place, in the same way, and keeps the higher result."]}, "run_times": {"this_property": ["The learned potential PET-MAD, relaxations and nudged elastic bands for a vacancy's hops (111 atoms, minima and saddles relaxed again with 223 atoms): 4.1 min on 16 vCPUs (Intel Xeon).", "The learned potential PET-OMat, relaxations and nudged elastic bands for a vacancy's hops (111 atoms, at least 1 path, minima and saddles relaxed again with 223 atoms): 5.1 min on 16 vCPUs (AMD EPYC).", "The learned potential PET-OMat, finite-difference Hessian to precondition DFT's steps, 2 runs (111 atoms): 1.8 to 1.9 min each on 4 vCPUs (AMD EPYC).", "The learned potential PET-OMat, finite-difference Hessian to precondition DFT's steps, 2 runs (111 atoms): 29 to 38 s each on 16 vCPUs (AMD EPYC).", "r²SCAN+rVV10 single point, 13 runs (111 atoms, 1 k-point, charged cell): 84 s to 3.6 min each on 16 vCPUs, summing to 31 min.", "The learned potential PET-OMat, nudged elastic band from a resting place to one end of its hop, 2 runs (111 atoms): 63 to 71 s each on 16 vCPUs (AMD EPYC).", "Together these used 12 vCPU-hours."]}}